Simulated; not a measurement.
{"formula": "LaSc2Te4", "space_group": "Cmcm", "property": "plasma frequency and Fermi velocity", "method": {"name": "r²SCAN+rVV10", "program": "The DFT code and BoltzTraP2 26.3.1", "known_error": "In our tests on 28 metals, its plasma frequencies missed the measured ones by 13% in the median and were mostly too high, most of all in the magnets Fe and FeSn, at 1.7 and 2.6 times the measured."}, "notes": ["BoltzTraP2 interpolated the bands from 114 irreducible k-points. The sums over the Fermi surface are at 300 K, without spin–orbit coupling. The plasma frequency is Drude's, unscreened. All electrons are taken to have one mean free path λ, which isn't calculated. Correlations that make electrons heavier are left out."], "structure": {"cell": {"a": 4.253, "b": 13.707, "c": 14.364}, "sites": [["La", "4c", 0, 0.1206, 0.25], ["Sc", "8f", 0, 0.371, 0.063], ["Te", "4a", 0, 0, 0], ["Te", "4c", 0, 0.4459, 0.25], ["Te", "8f", 0, 0.2694, 0.6153]], "relaxed_in": "r²SCAN+rVV10", "starting_structure": "a calculated one from the Alexandria database"}, "values": {"plasma_frequency_eV": 1.91, "rms_fermi_velocity_1e5_m_per_s": 2.97, "resistivity_times_mean_free_path_1e-16_ohm_m2": 44.6, "lowest_plasma_frequency_eV": 1.36, "highest_plasma_frequency_eV": 2.64, "resistivity_times_mean_free_path_along_best_axis_1e-16_ohm_m2": 26.4, "resistivity_times_mean_free_path_along_worst_axis_1e-16_ohm_m2": 71.9}, "ground_state": {"method": "r²SCAN+rVV10", "program": "dft", "energy_above_hull_meV_per_atom": 33, "magnetic_order": "none"}, "notes_on_the_results": {"notes": ["The plasma frequency is 2.64 eV along a, 1.47 along b and 1.36 along c, with a root mean square of 1.91. On their own k-mesh, these sums have 0.47 states per eV and atom at the Fermi level.", "The resistivity times λ is 26.4 × 10⁻¹⁶ Ω m² along a, 64.2 along c and 71.9 along b, with a harmonic mean of 44.6."]}, "run_times": {"this_property": ["r²SCAN+rVV10 single point with band energies, 3 runs (14 atoms, 108 k-points): from 16 s (bands at 50 k-points) to 45 s (bands at 320 k-points) on 16 vCPUs (AMD EPYC), summing to 88 s.", "BoltzTraP2, band interpolation and Boltzmann transport, 2 runs (14 atoms, 6 bands): 4 s (50 irreducible k-points) and 4 s (114 irreducible k-points) on 4 vCPUs (AMD EPYC).", "Together these used 24 vCPU-minutes."]}}